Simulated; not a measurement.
{"formula": "RbIBr", "space_group": "I4/mmm", "property": "band gap", "method": {"name": "HSE06, without phonons or spin–orbit coupling, but for the values that name the coupling", "program": "dft", "known_error": "In our tests on 150 semiconductors to which it gave 1 to 4 eV, HSE06 missed the measured gap by 0.3 eV on average, and was up to about 1 eV too narrow in ionic ones."}, "notes": ["HSE06's band edges were sought on its k-mesh, at points where the ground state's bands lie at or near their edges, and where its own levels pointed to a narrower gap. So a place that symmetry doesn't fix is usually taken from those bands, and is only rough.", "The change that spin–orbit coupling makes to the gap is from HSE06 made self-consistent with it.", "In our tests on 16 gaps under 4 eV, HSE06 with the coupling was 0.2 eV narrower than measured on average, and it can be 1 eV narrower in an ionic crystal.", "Coordinates of k are in the reciprocal axes of the conventional cell."], "caution": "The crystal's structure or ground state is in some doubt; see the notes after the results.", "values": {"band_gap_eV": 2.81, "gap_type": "indirect, but nearly direct", "valence_top_at": "near k = (0.43, 0, 1)", "conduction_bottom_at": "zone-boundary point k = (0, 0, 1)", "least_direct_gap_eV": 2.83, "least_direct_gap_at": "zone-boundary point k = (0, 0, 1)", "band_gap_with_spin_orbit_eV": 2.56, "gap_type_with_spin_orbit": "direct, or nearly so", "least_direct_gap_with_spin_orbit_eV": 2.56}, "structure": {"cell": {"a": 4.667, "c": 23.324}, "sites": [["Rb", "4e", 0, 0, 0.1581], ["I", "4e", 0, 0, 0.4396], ["Br", "4e", 0, 0, 0.3061]], "relaxed_in": "r²SCAN+rVV10", "starting_structure": "a calculated one, made by putting other elements into a structure from the Materials Project or the Crystallography Open Database and relaxing it with the learned potential PET-OMat"}, "ground_state": {"method": "r²SCAN+rVV10", "program": "dft", "energy_above_hull_meV_per_atom": 21, "band_gap_eV": 2.14, "band_gap_with_spin_orbit_eV": 1.91, "magnetic_order": "none"}, "notes_on_the_results": {"notes": ["The remaining notes are on the crystal's structure and ground state.", "Learned potentials relaxed some other structures of this formula and put them higher, and DFT didn't calculate them, so one may still be lower."]}, "run_times": {"this_property": ["HSE06 single point with band energies, 2 runs (6 atoms): 8 s (49 k-points, bands at 6 k-points) and 19 s (25 k-points, bands at 2 k-points) on 16 vCPUs.", "HSE06+SOC single point with band energies (6 atoms, 25 k-points, bands at 2 k-points): 28 s on 16 vCPUs (AMD EPYC).", "Together these used 15 vCPU-minutes."]}}